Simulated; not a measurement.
{"formula": "C6H4HgN4S2", "space_group": "C2/c", "property": "lattice thermal conductivity", "of": {"temperature_K": 600}, "method": {"name": "the phonons' Boltzmann equation with three-phonon, four-phonon and isotope scattering, and wave-like tunnelling between branches, on forces from r²SCAN+rVV10", "program": "The DFT code, phono3py 4.13 and FourPhonon 1.3, with our own scripts for the force constants", "known_error": "In our tests near 300 K, some in PBEsol, crystals that were too anharmonic for this method or had imaginary modes came out at 0.3 to 4 times the measured value."}, "notes": ["Wavevectors q are in the reciprocal axes of the conventional cell.", "The values leave out spin–orbit coupling.", "The remaining notes are on the crystal's structure and ground state.", "The gap in r²SCAN+rVV10 is typically 20 to 30% too narrow, by our tests."], "caution": "Some of these results are doubtful; see the notes after them.", "structure": {"cell": {"a": 11.881, "b": 7.935, "c": 10.91, "beta": 118.9}, "sites": [["Hg", "4e", 0, 0.1043, 0.25], ["C", "8f", 0.0575, 0.4922, 0.8694], ["C", "8f", 0.0588, 0.317, 0.8691], ["C", "8f", 0.1588, 0.0435, 0.6078], ["N", "4e", 0, 0.4215, 0.25], ["N", "4e", 0, 0.7701, 0.25], ["N", "8f", 0.1266, 0.1354, 0.5125], ["H", "8f", 0.1039, 0.4358, 0.4658], ["H", "8f", 0.1073, 0.2469, 0.9663], ["S", "8f", 0.2101, 0.0844, 0.2429]], "relaxed_in": "r²SCAN+rVV10", "starting_structure": "a measured one from the Crystallography Open Database"}, "values": {"conductivity_W_per_m_K": null}, "ground_state": {"method": "r²SCAN+rVV10", "program": "dft", "energy_above_hull_meV_per_atom": 305, "magnetic_order": "none"}, "notes_on_the_results": {"notes": ["The conductivity isn't settled, since the calculation gives its phonons a mean width of 49.8% of their frequencies, counting none as over 100%, which is too wide for the method, whose limit is 8%. That width may be the method's error, since the crystal has stiff bonds, with phonons up to 3180 cm⁻¹, and where such bonds swing, as in a molecular ion, this method can overstate four-phonon scattering. Without four-phonon scattering, whose calculated rates are unsure once they are so high, the mean width would be 5.6%. The fitted force constants give no imaginary phonon.", "Much of the heat would pass by tunnelling between modes, which this method overestimates in a crystal of weakly bound layers, chains or molecules. The solution itself came to 1.76 W/(m K), as a mean over directions. That and the figures below may be far off, and count as no values. In our tests, crystals that were too anharmonic mostly came out at 0.4 to 0.9 times their measured conductivities, but CuI at 4 times. The force constants were fitted to the forces in 70 randomly displaced supercells, with Born charges found by perturbation theory with r²SCAN.", "By direction, the solution came to 0.23 W/(m K) along a, 1.90 along b and 2.47 along c, and its principal values are 0.23, 1.90 and 3.16. The lowest lies along a. The lowest isn't settled, since much of it is tunnelling between modes, which this method overestimates across weakly bound layers or chains.", "The heat capacity is 2.24 MJ/(m³ K). In displacements as large as classical thermal motion's, the cubic forces are 21% of the harmonic ones. The strongest bonds set that figure, which says little of a loosely held atom. Over all the modes, most of which carry little heat, the phonons' widths are on average 49.8% of their frequencies, and would be 5.6% without four-phonon scattering. Four-phonon collisions make 53% of the scattering of those that carry the heat.", "Half of the heat is carried by phonons below 24 cm⁻¹, and nine tenths below 54, in a spectrum that reaches 3180 and whose widest gap runs from 2141 to 3160. Half is carried by free paths of over 2.3 nm, in modes that hold 0.46% of the heat capacity. Half is carried by phonons that are faster than 1.5 km/s, and half by those that live longer than 1.3 ps. These medians follow whichever modes still carry the heat, so more scattering can raise them.", "By frequency, in steps of 20 cm⁻¹ from zero, the shares of the heat are 33, 48, 9, 2, 1 and 2%, with 5% above 120. By branch, counted from the lowest at each wavevector, the first 6 carry 30, 32, 9, 13, 4 and 2%, and the other 96 together 10%.", "These are the 8 modes with the largest shares of the heat on this mesh of 150 wavevectors, each with its number of equivalent wavevectors, its frequency, speed and lifetime, and their joint share: branch 2 at q = (1/3, 0, −1/5), ×2, 15 cm⁻¹, 1.8 km/s, 6.0 ps, 6.3%; branch 2 at q = (0, 0, 1/5), ×2, 14 cm⁻¹, 1.9 km/s, 6.8 ps, 5.5%; branch 1 at q = (1/3, 0, −1/5), ×2, 11 cm⁻¹, 1.2 km/s, 10 ps, 5.3%; branch 1 at q = (0, 1/5, 0), ×2, 10 cm⁻¹, 1.3 km/s, 8.0 ps, 3.8%; branch 1 at q = (0, 1/5, 1/5), ×4, 14 cm⁻¹, 1.2 km/s, 4.4 ps, 3.1%; branch 4 at q = (0, 1/5, 0), ×2, 27 cm⁻¹, 3.0 km/s, 1.2 ps, 3.1%; branch 2 at q = (0, 1/5, 0), ×2, 17 cm⁻¹, 1.8 km/s, 3.2 ps, 3.0%; branch 2 at q = (0, 1/5, 1/5), ×4, 22 cm⁻¹, 1.8 km/s, 1.8 ps, 2.9%. The modes nearest Γ also stand for the longer waves that the mesh misses, so their shares, and those of the lowest frequencies, depend on the mesh. The four-phonon rates are sampled at random, so the lifetime and share of a mode that is scattered mostly that way can be far off.", "It would be 8% higher without four-phonon scattering, the same with one isotope of each element, and the same by relaxation times. Tunnelling between modes gives 96% of it, or 1.7 W/(m K), which is left out of the shares of the heat above. In grains of 100 nm, whose walls scatter every phonon, it is 1.76 W/(m K), or 100% as much. That includes 1.7 W/(m K) of tunnelling, which was calculated again with the walls' scattering added to the modes' widths. Of the heat in those grains, tunnelling aside, half is carried below 26 cm⁻¹ and nine tenths below 59, and the lowest three branches carry 70%. Tunnelling isn't calculated again for the mean values without four-phonon scattering and with one isotope of each element, but is held at 1.7 W/(m K).", "By the fitted force constants, the lowest optical mode at Γ is 26 cm⁻¹, with 68% of its kinetic energy on Hg and 15% on S; and the lowest mode of the waves that double the cell, at q = (0, 0, 1/2), is 22 cm⁻¹, moving the atoms mostly along a, with 60% of its kinetic energy on Hg, 16% on S and 14% on C. Under 40 cm⁻¹ the fit can be off by tens of cm⁻¹, and can hide a weak instability. A mode can be low because its atoms are heavy, so these shares needn't show which atom is held most loosely.", "At 600 K its phonons are strongly damped. Heat then also shifts their frequencies, which is left out, and can change the value by a third or more. The widths and the four-phonon share may be too high, and the conductivity too low, since the crystal has stiff bonds, with phonons up to 3180 cm⁻¹, and where such bonds swing, as in a molecular ion, this method can overstate four-phonon scattering. Hydrogen's zero-point motion is large, and its effect on the force constants is left out. In our test, r²SCAN gave LiH 1.5 times its measured conductivity, and NaH 3 times a pressed pellet's.", "A separate calculation of its harmonic spectrum, by frozen waves, found no imaginary mode at its own wavevectors."]}, "run_times": {"this_property": ["Drawing of randomly displaced supercells: 3 s on 4 vCPUs (AMD EPYC).", "r²SCAN+rVV10 single point, 74 runs: from 6 s (136 atoms, 1 k-point) to 33 s (170 atoms, 4 k-points) on 16 vCPUs, summing to 16 min.", "r²SCAN DFPT permittivity and Born charges with their ground state (34 atoms, 45 k-points, further k-points of its own for the field's response): 36 s on 16 vCPUs (AMD EPYC).", "phono3py and FourPhonon, phonon Boltzmann transport with three-phonon scattering and randomly sampled four-phonon processes, after a fit of force constants to given forces (34 atoms, 150 three-phonon q-points): 9.3 min on 16 vCPUs (Intel Xeon).", "Together these used 6.9 vCPU-hours."]}}